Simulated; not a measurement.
{"formula": "K3TmBi2S6", "space_group": "C2/m", "property": "effective masses", "method": {"name": "r²SCAN+rVV10 without spin–orbit coupling or phonons, as the bare bands' conductivity masses, averaged over each edge's carriers at 300 K", "program": "Our DFT code and BoltzTraP2 26.3.1", "known_error": "Without spin–orbit coupling, masses in compounds of Tl, Pb, Bi, Po or At can be far off, and in our tests on two lead chalcogenides were about four times the measured ones or more."}, "notes": ["A carrier's mass is the harmonic mean over directions.", "The distance to the next band is the least at one k-point, among the states within 0.1 eV of the edge.", "Spin–orbit coupling on its heavy atoms can change the masses markedly.", "Real 4f levels, which are left out, can lie within the gap, and then take the place of a band edge.", "Values are capped at 50 mₑ. A heavier mass is only rough, and the interpolation's noise can make it far too light.", "Coordinates of k are in the reciprocal axes of the conventional cell.", "The remaining notes are on the crystal's structure and ground state.", "Tm is calculated as trivalent, with its 4f electrons held in the core, so their moment and levels are left out. Its PAW file is pslibrary's, regenerated with an added f projector that was set by agreement with VASP.", "Tm's empty 4f level may really lie below the conduction band, and narrow the gap.", "Without spin–orbit coupling, the gap in r²SCAN+rVV10 of a compound of Pb, Bi or Po can be far wider than the real one, as it is in PbTe and Bi₂Te₃.", "With spin–orbit coupling a gap in r²SCAN+rVV10 is usually too narrow, so it needn't be nearer the real one than the gap without.", "The ground state's values with spin–orbit coupling are our DFT code's without it, plus the changes that VASP finds in r²SCAN, since our DFT code can't add it with our PAW files that hold 4f electrons in the core."], "caution": "The crystal's structure or ground state is in some doubt; see the notes after the results.", "structure": {"cell": {"a": 7.048, "b": 12.204, "c": 7.647, "beta": 107.9}, "sites": [["K", "2a", 0, 0, 0], ["K", "4g", 0, 0.3296, 0], ["Tm", "2d", 0, 0.5, 0.5], ["Bi", "4h", 0, 0.1662, 0.5], ["S", "4i", 0.2482, 0, 0.7095], ["S", "8j", 0.2303, 0.3391, 0.7084]], "relaxed_in": "r²SCAN+rVV10", "starting_structure": "a calculated one from the Alexandria database"}, "values": {"electron_mass_mₑ": 0.6, "electron_masses_by_direction_mₑ": {"along a": 0.4, "along b": 0.41, "normal to the ab plane": 18}, "electron_density_of_states_mass_mₑ": 1.1, "effective_density_of_conduction_states_at_300_K_per_cm3": 3.1e+19, "conduction_bottom_at": "zone-boundary point k = (0, 0, 0.5)", "distance_to_the_next_conduction_band_eV": 1.0, "hole_mass_mₑ": 0.97, "hole_masses_by_direction_mₑ": {"along b": 0.63, "along a": 0.67, "normal to the ab plane": "over 50"}, "hole_density_of_states_mass_mₑ": 6.6, "effective_density_of_valence_states_at_300_K_per_cm3": 4.3e+20, "valence_top_at": "zone-boundary point k = (0.5, 0.5, −0.5)", "distance_to_the_next_valence_band_eV": 0.24}, "ground_state": {"method": "r²SCAN+rVV10", "program": "our DFT code", "energy_above_hull_meV_per_atom": 0, "magnetic_order_without_4f_moments": "none"}, "notes_on_the_results": {"notes": ["Holes, whose edge lies at the zone-boundary point k = (0.5, 0.5, −0.5): 0.63 mₑ along b, 0.67 along a and 140 normal to the ab plane, with a harmonic mean of 0.97. Their density-of-states mass, with all bands and valleys, is 6.62 mₑ. At the edge's own wavevector, the next band lies 0.85 eV lower. Among the states within 0.1 eV of the edge, that vertical distance falls to about 0.24 eV.", "The remaining notes are on the crystal's structure and ground state.", "The ground state's band edges weren't searched for again with spin–orbit coupling, so its gap with that may be too wide."]}, "run_times": {"this_property": ["Our DFT code, r²SCAN+rVV10 single point with band energies, 6 runs (12 atoms, 32 k-points): from 10 s (bands at 172 k-points) to 24 s (bands at 320 k-points) on 16 vCPUs (Intel Xeon), summing to 98 s.", "Our DFT code, r²SCAN+rVV10 single point with band energies (12 atoms, 32 k-points, bands at 1 k-point): 14 s on 4 vCPUs (Intel Xeon).", "BoltzTraP2, band interpolation and Boltzmann transport (12 atoms, 3 bands, 737 irreducible k-points): 37 s on 4 vCPUs (AMD EPYC).", "Together these used 30 vCPU-minutes."]}}